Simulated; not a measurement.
{"series": "Capture at the levels of Ge_Si–v_Si in silicon", "what_changes": "the charge", "about": "These values are gathered from the members' own records, and the series may have further members that aren't given here. A pair of members is compared in the methods that have both. The methods disagree on it if two put it in opposite orders, each by more than any stated margin, and it's otherwise too close to tell if one is within that margin. Signs are counted likewise. A percentage is null where the mean size is within the margin. Agreement between methods doesn't show that they're right.", "quantities": [{"quantity": "the level above the valence band, in eV", "methods_and_checks": ["DFT, in supercells of 120 to 224 sites, with the screened hybrid HSE06, r²SCAN with 1/ε∞ of exact exchange (DD-r²SCAN), the middle-range hybrid HISS and plain r²SCAN. Each has its own band edges and its own curves, along the line between the two charges' minima. A small v is a vacancy. HSE06's levels passed their lab check, missing 55 measured ones, mostly in Si, Ge and GaN, by 0.13 eV on average (10% of the gap), while HISS's and r²SCAN's failed it. HSE06's differences within a host missed by 0.14 eV, nearly their own mean size, its only three in oxides were about 0.4 eV too shallow, and no gate oxide or silicon nitride was checked."], "members": [{"member": "(+2/+1)", "note": "It's outside the gap in r²SCAN.", "HSE06": 0.08, "DD-r²SCAN": 0.03}, {"member": "(+1/0)", "note": "Its own record has further notes.", "HSE06": 0.18, "HISS": 0.54}, {"member": "(0/-1)", "note": "Its own record has further notes.", "HSE06": 0.75, "DD-r²SCAN": 0.69, "HISS": 0.88, "r²SCAN": 0.52}, {"member": "(-1/-2)", "note": "Its own record has further notes. It's outside the gap in r²SCAN.", "DD-r²SCAN": 1.01, "HISS": 1.35, "r²SCAN": 0.78}]}, {"quantity": "the mean of the two charges' relaxation energies, in eV", "methods_and_checks": ["DFT, in supercells of 120 to 224 sites, with the screened hybrid HSE06, r²SCAN with 1/ε∞ of exact exchange (DD-r²SCAN), the middle-range hybrid HISS and plain r²SCAN. Each has its own band edges and its own curves, along the line between the two charges' minima. A small v is a vacancy. These missed their lab check: 20 in HSE06, mostly in GaN, were too large by 0.17 eV on average (53% of their mean), as an offset and not a factor, though changes within a host were good to 28%."], "members": [{"member": "(+2/+1)", "HSE06": 0.13, "DD-r²SCAN": 0.1}, {"member": "(+1/0)", "note": "Its own record has further notes. HSE06's and HISS's rest on an extended curve.", "HSE06": 0.39, "HISS": 0.59}, {"member": "(0/-1)", "note": "Its own record has further notes.", "HSE06": 0.19, "DD-r²SCAN": 0.18, "HISS": 0.27, "r²SCAN": 0.13}, {"member": "(-1/-2)", "note": "Its own record has further notes.", "DD-r²SCAN": 0.3, "HISS": 0.37, "r²SCAN": 0.23}]}, {"quantity": "the classical barrier to capturing an electron, in eV, where the level is in the gap and the curves give one under 2.5", "methods_and_checks": ["DFT, in supercells of 120 to 224 sites, with the screened hybrid HSE06, r²SCAN with 1/ε∞ of exact exchange (DD-r²SCAN), the middle-range hybrid HISS and plain r²SCAN. Each has its own band edges and its own curves, along the line between the two charges' minima. A small v is a vacancy. These missed their lab check: half of 16 in HSE06 were 0.12 to 2.3 eV where the measured activation energy is under 0.09, so a high one doesn't show that the real capture is slow."], "members": [{"member": "(+2/+1)", "note": "HSE06's is not found, as too few points count."}, {"member": "(+1/0)", "note": "Its own record has further notes. HSE06's and HISS's rest on an extended curve.", "HISS": 0.04}, {"member": "(0/-1)", "note": "Its own record has further notes. HSE06's, DD-r²SCAN's, HISS's and r²SCAN's rest on an extended curve.", "HSE06": 0.05, "HISS": 0.09, "r²SCAN": 0.02}, {"member": "(-1/-2)", "note": "Its own record has further notes.", "HSE06": 0.07, "DD-r²SCAN": 0.07}]}, {"quantity": "the classical barrier to capturing a hole, in eV, where the level is in the gap and the curves give one under 2.5", "methods_and_checks": ["DFT, in supercells of 120 to 224 sites, with the screened hybrid HSE06, r²SCAN with 1/ε∞ of exact exchange (DD-r²SCAN), the middle-range hybrid HISS and plain r²SCAN. Each has its own band edges and its own curves, along the line between the two charges' minima. A small v is a vacancy. These missed their lab check: half of 16 in HSE06 were 0.12 to 2.3 eV where the measured activation energy is under 0.09, so a high one doesn't show that the real capture is slow."], "members": [{"member": "(+2/+1)", "HSE06": 0.01, "DD-r²SCAN": 0.01}, {"member": "(+1/0)", "note": "Its own record has further notes. HISS's rests on an extended curve.", "HSE06": 0.03, "HISS": 0.0}, {"member": "(0/-1)", "note": "Its own record has further notes. HSE06's rests on an extended curve."}, {"member": "(-1/-2)", "note": "Its own record has further notes. HSE06's is not found, as too few points count."}]}]}